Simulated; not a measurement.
{"step": "AlH(N(CH3)2)* → AlH* + N(CH3)2*", "face": "η₂-CuAl(001)", "about": "Part of a network of reactions for the thermal atomic layer deposition of CuAl on itself. The slab was cut from the crystal at rev-vdW-DF2's lattice (a = 12.064, b = 4.085, c = 6.914 Å), and is 11.3 Å thick, with its lowest 70% of atoms held and Al and Cu outermost. That cell is monoclinic, with β = 124.9°. In rev-vdW-DF2 it had the lowest surface energy of 43 endings of 6 low-index faces that aren't polar, each in its smallest cell, at chemical potentials midway between those of the film's equilibria with its two neighbouring solids. In rev-vdW-DF2's tests of this slab with Cl, CO and an adatom, a finer k-mesh than the energies' moved an energy of adsorption by up to 0.02 eV (1.6%), a wider cell (where the site was the same) by 0.01 eV (1.1%), and more held layers by 0.05 eV (3.6%), where the percentages are of those energies' mean size. The film is taken to be this form of the crystal, though it may grow in another, or be amorphous.", "method": "Plane-wave PAW DFT in our DFT code. rev-vdW-DF2 made the structures and vibrations, from starts that learned potentials proposed, and r²SCAN+rVV10, optB88-vdW and RPBE are single points on those structures. optB88-vdW is close kin to rev-vdW-DF2, so their agreement shows little, and RPBE has no dispersion, so it binds large fragments too weakly. A star marks what is adsorbed. Each fragment is alone in its cell on a clean face, where a film that grows is crowded and rough. Energies are electronic, with no zero-point energy unless they say so. The slab is Al60Cu55, with its lowest 80 atoms held, in a cell of 1.23 nm² by 27.5 Å, with a dipole correction. Its k-mesh is 2×2 shifted for structures and 3×3 shifted for energies, which are extrapolated from a Gaussian smearing of 0.2 eV. Each energy had a search for lower electronic states. rev-vdW-DF2's also tested for a magnet, and the other methods have spin only where it found one. Wavenumbers are with the slab held still, so by the reduced mass the stretch of a bond to one of its atoms is too low, by up to about half where that atom is much the lighter. Reactants and products are each at their lowest found, and apart, from runs that aren't among those timed here. Atoms count as bonded within 1.22 times the sum of their covalent radii plus 0.1 Å, and hollows of different stacking aren't told apart.", "search": "The learned potential PET-MAD began 18 scans and 40 guesses with the bonds half made, and refined the lowest, which it also tried at 24 other places. Another learned potential climbed from 32 copies of the lowest tops. DFT tried 3 of the lowest paths, and a lower one may exist. Moves between sites and conformers are taken to be faster than the step. One calculator jumped between all these structures, which is the likely cause of any warning on its trajectory's energy.", "known_errors": ["Against 15 barriers of small molecules on Ru, Rh, Ir and NiAl, derived from measurements (three are those of functionals that match molecular beams, one of them RPBE), the mean absolute error was 0.41 eV (46% of the mean size) in rev-vdW-DF2, 0.50 (55%) in r²SCAN+rVV10, 0.35 (39%) in optB88-vdW and 0.16 (18%) in RPBE. On average rev-vdW-DF2 put the 7 from the gas 0.56 eV (77%) too low, the 5 splittings on the surface 0.29 eV (31%) too low and the 3 recombinations 0.28 eV (22%) too high. In rev-vdW-DF2, 29 differences between them of over 0.2 eV (0.87 on average) were 58% off, and 86% had the right sign. So rev-vdW-DF2 missed our pass mark (0.2 eV and 25%, with differences under 50% off and 85% right in sign). RPBE met it. Trends between faces are barely tested. No measured case had a halogen, a precursor or a large ligand, or was on Mo or a silicide.", "In all 26 whole reactions that were checked against tabulated enthalpies (of metal halides, carbonyls and RuO₄), all four methods put the way from the gaseous precursor to the film too far uphill, by a mean 1.6 to 1.9 eV a molecule (47% to 57% of the mean size). Their spread doesn't show this error, and how it's shared among the steps is unknown.", "A random 162 steps were searched again on PET-MAD alone, about three times as hard and from another seed. In rev-vdW-DF2 its top was over 0.1 eV lower (about 14% of a typical barrier) in 24, and that much higher in 11. Only 10 of the lower ones were converged saddles that lead to the products, and those were at most 0.5 eV lower.", "As a test of the program alone, VASP made r²SCAN+rVV10 single points on the same structures for 1099 steps of smaller fragments without spin. Its barriers differed from our DFT code's by a mean 0.004 eV (0.6% of their mean size), and by at most 0.03."], "outcome": "The top is a saddle that was converged on DFT's forces, with a negative curvature along its mode. DFT relaxations from its two sides gave the structures before and after it. Those could stop at 0.05 eV/Å, so either may be a shelf and no true minimum.", "top_above_the_reactants_eV": {"rev-vdW-DF2": 1.0, "r²SCAN+rVV10": 1.14, "optB88-vdW": 1.02, "RPBE": 0.94, "range": "0.20 eV, 20% of their mean size (0.14 eV without RPBE)"}, "reaction_energy_eV": {"rev-vdW-DF2": 0.31, "r²SCAN+rVV10": 0.5, "optB88-vdW": 0.3, "RPBE": 0.29, "range": "0.21 eV, 60% of their mean size (0.20 eV without RPBE)", "signs": "agree"}, "rates": {"about": "By transition-state theory, at kT/h over the highest in free energy of the top and the two sides, with no tunnelling, diffusion or count of equivalent paths. Where two fragments meet, a constant is per site, and is to be multiplied by both coverages. The adsorbate's atoms vibrate harmonically on a rigid slab, with imaginary modes and those under 50 cm⁻¹ raised to that, which understates the entropy of what is loosely bound.", "°C": [200, 300, 400], "forward": {"rev-vdW-DF2_zero_point_change_to_the_top_eV": -0.04, "rev-vdW-DF2_prefactor_over_the_top_at_300_°C_per_s": "6.1e+12", "log10_rate_constant_per_s": {"rev-vdW-DF2": [2.5, 4.3, 5.6], "r²SCAN+rVV10": [1.0, 3.1, 4.5], "optB88-vdW": [2.3, 4.2, 5.5], "RPBE": [3.2, 4.9, 6.0], "range": [2.2, 1.8, 1.5], "range_without_RPBE": [1.5, 1.2, 1.1]}}, "backward": {"rev-vdW-DF2_zero_point_change_to_the_top_eV": -0.02, "rev-vdW-DF2_prefactor_over_the_top_at_300_°C_per_s": "6.4e+12", "log10_rate_constant_per_s": {"rev-vdW-DF2": [5.6, 6.9, 7.8], "r²SCAN+rVV10": [6.1, 7.3, 8.1], "optB88-vdW": [5.3, 6.7, 7.6], "RPBE": [6.1, 7.3, 8.1], "range": [0.8, 0.6, 0.5], "range_without_RPBE": [0.8, 0.6, 0.5]}}}, "in_rev-vdW-DF2": {"apart": {"AlH(N(CH3)2)*": "Al to 3 Al and 1 Cu; N to 1 Al", "AlH*": "Al to 3 Al and 2 Cu; H to 1 Al", "N(CH3)2*": "N to 2 Al"}, "along_the_path": {"before": {"eV_against_the_top_on_the_structures_mesh": -0.95, "parting_Al1–N6_Å": 1.95, "bonded": "Al to 3 Al and 2 Cu; N to 1 Al; H to 1 Al"}, "top": {"eV_against_the_top_on_the_structures_mesh": 0.0, "parting_Al1–N6_Å": 3.2, "bonded": "Al to 3 Al and 2 Cu; N to 1 Al; H to 1 Al"}, "after": {"eV_against_the_top_on_the_structures_mesh": -0.1, "parting_Al1–N6_Å": 3.64, "bonded": "Al to 3 Al and 2 Cu; N to 1 Al and 1 Cu; H to 1 Al"}}, "at_the_top": {"bonds_to_the_slab_Å": {"Al1–Al(s)": [2.62, 2.63, 2.81], "Al1–Cu(s)": [2.65, 2.77], "N6–Al(s)": [1.88], "H11–Al(s)": [1.73]}, "own_bonds_Å": {"C2–N6": 1.46, "N6–C7": 1.45, "Al1–H11": 1.76}, "bader_charge_e": -0.98, "bader_charges_e": {"Al1": 0.61, "C2": 0.33, "N6": -1.32, "C7": 0.34}, "work_function_eV": {"clean": 4.09, "with_it": 4.02}, "d_band_centre_of_the_bonded_atoms_when_clean_eV": -3.68, "largest_move_of_a_slab_atom_Å": 0.5, "wavenumbers_cm-1": "40i 93 106 153 169 195 222 230 254 276 292 497 538 931 1031 1063 1104 1136 1191 1212 1244 1372 1392 1401 1418 1428 1446 2846 2857 2887 2903 2912 2977", "structure_Å": "Al1 0.00 0.00 1.52; C2 3.13 0.19 3.04; H3 4.12 0.16 3.54; H4 2.35 0.07 3.82; H5 3.00 1.18 2.59; N6 3.04 -0.85 2.02; C7 3.21 -2.16 2.63; H8 3.35 -2.93 1.86; H9 4.10 -2.18 3.29; H10 2.33 -2.45 3.24; H11 -1.41 1.06 1.56; Cu(s) 0.22 -0.04 -1.24; Al(s) 2.46 -0.52 0.27; Al(s) -1.23 1.74 -0.03; Cu(s) 1.33 1.77 0.06; Al(s) -0.96 -2.08 0.26"}}, "run_times": ["a search for a fragment's poses with the learned potential PET-MAD (126 atoms): 1,519 s on 16 vCPUs (Intel Xeon).", "a search for a step's saddles with the learned potential PET-MAD (126 atoms): 693 s on 16 vCPUs (AMD EPYC).", "rev-vdW-DF2 search for a saddle and its ends in our DFT code, with the learned potential PET-MAD choosing the steps (126 atoms): 1,418 s on 16 vCPUs (Intel Xeon).", "rev-vdW-DF2 relaxation of a slab in our DFT code (115 atoms): 109 s on 16 vCPUs (Intel Xeon).", "rev-vdW-DF2 single point on a slab in our DFT code, with a search for lower electronic states, 3 runs (115 to 126 atoms): 61 to 696 s each on 16 vCPUs (AMD EPYC, Intel Xeon).", "r²SCAN+rVV10 single point on a slab in our DFT code, with a search for lower electronic states, 2 runs (115 to 126 atoms): 171 to 215 s each on 16 vCPUs (AMD EPYC).", "optB88-vdW single point on a slab in our DFT code, with a search for lower electronic states, 2 runs (115 to 126 atoms): 200 to 266 s each on 16 vCPUs (Intel Xeon).", "RPBE single point on a slab in our DFT code, with a search for lower electronic states, 2 runs (115 to 126 atoms): 40 to 43 s each on 16 vCPUs (AMD EPYC).", "searches for saddles and their ends with a learned potential, and not DFT (126 atoms): 35 s on one shared H100.", "rev-vdW-DF2 force constants of an adsorbate by finite differences in our DFT code, 2 runs (126 atoms): 679 to 1,478 s each on 16 vCPUs (AMD EPYC, Intel Xeon)."]}